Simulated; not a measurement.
{"material": "amorphous Zr₀.₈La₀.₂O₁.₉ on GaN", "family": "amorphous insulators on GaN and silicon carbide", "design": {"channel": "GaN", "host": "Zr", "guest": "La", "share": 0.2, "nitrogen": 0}, "what": "one cell of amorphous Zr₀.₈La₀.₂O₁.₉", "formula": "La6Zr24O57", "method": "Quenched from the melt with the learned potential PET-MAD, which also gave the vibrations, and relaxed with its cell in r²SCAN (our DFT code). The gap with vibrations is from one snapshot, so its difference from the gap at rest is noisy. A gap is at Γ. It passes over one filled level for every 20 anions, and up to as many empty ones that are spread over fewer than ten atoms. The optical permittivity is from r²SCAN in VASP.", "check_against_measurements": {"summary": "Barriers for holes were compared with 18 photoemission values from three groups, mostly of simple oxides on GaN. A change of insulator within one group's values was 0.63 eV off, against 1.03 eV for predicting no change, but among the metal oxides alone it was hardly better than predicting no change. Barriers for electrons failed the same check (1.6 eV off, no better than no change), and oxynitrides, the interface's own dipole and the other properties are unchecked.", "properties": {"barrier for holes": {"bar": "missed, with an error in a change of 0.63 eV, where 0.5 was allowed and predicting no change gives 1.03", "least_change_taken_as_resolved": "0.65 eV"}}, "failed": {"barrier for electrons": "an error in a change of 1.63 eV, against a bar of 0.50 and 1.60 for predicting no change"}}, "known_limit": "Against 12 measured cases on GaN and SiC, ten of this method's conduction edges were within about 0.8 eV, as often high as low. MgO's was about 3 eV too low, and that of an oxide of Al and Ti 1.5 eV too high. So a change in the barrier for electrons between insulators was no better than predicting none.", "caveats": ["By our own rule, a cell is partly crystallised if its cations' strongest Bragg peak is over half a perfect crystal's. Glassy ones have 0.15 to 0.4 of it, and some lie between.", "The hybrid's gaps of these glasses can miss those of real films by about 2 eV either way. Silica's is 9.9 eV against a measured 8.9 (Afanas'ev and Stesmans, 2000), and MgO's barriers on GaN are 2.3 eV for holes and 0.1 for electrons, against a measured 1.2 and 2.8 (Supardan and colleagues, 2019)."], "quench_ps": 13.8, "partly_crystallised": true, "density_g_cm3": 5.439, "optical_permittivity_zz": 4.392, "gap_ev": {"r2scan": 4.375, "hse06": 5.438, "dielectric_dependent_pbe0": 5.995, "dielectric_dependent_pbe0_with_vibrations": 5.848}, "cations": {"La": {"anions_around": 7.833, "median_bond_angstrom": 2.526}, "Zr": {"anions_around": 6.167, "median_bond_angstrom": 2.108}}, "largest_force_left_ev_angstrom": 0.047, "structure_from_learned_potential": {"lattice_angstrom": [[10.62, 0.0, 0.0], [0.0, 10.62, 0.0], [0.0, 0.0, 10.62]], "sites_fractional": [["O", 0.3697, 0.6231, 0.8397], ["O", 0.053, 0.5569, 0.6658], ["O", 0.2493, 0.4102, 0.9278], ["Zr", 0.9948, 0.955, 0.4438], ["O", 0.5209, 0.7905, 0.5208], ["Zr", 0.0717, 0.2805, 0.2741], ["O", 0.3654, 0.8147, 0.0174], ["O", 0.2794, 0.3834, 0.6536], ["O", 0.0242, 0.4558, 0.186], ["Zr", 0.7979, 0.7918, 0.6991], ["O", 0.795, 0.4768, 0.0235], ["O", 0.7252, 0.9505, 0.6131], ["O", 0.7593, 0.2169, 0.5755], ["Zr", 0.6588, 0.5083, 0.6928], ["O", 0.8067, 0.4139, 0.7489], ["Zr", 0.9899, 0.7842, 0.9307], ["O", 0.8827, 0.6693, 0.8255], ["O", 0.0909, 0.9519, 0.9888], ["Zr", 0.302, 0.4885, 0.5002], ["Zr", 0.6176, 0.9583, 0.454], ["O", 0.7497, 0.6384, 0.5795], ["O", 0.1668, 0.8849, 0.4918], ["O", 0.4435, 0.5423, 0.0903], ["O", 0.6479, 0.3291, 0.2081], ["O", 0.3436, 0.3182, 0.1811], ["Zr", 0.5807, 0.2647, 0.5087], ["O", 0.6677, 0.4403, 0.4901], ["La", 0.1687, 0.1857, 0.5933], ["O", 0.1073, 0.6338, 0.9596], ["O", 0.696, 0.7975, 0.3589], ["O", 0.9429, 0.801, 0.571], ["Zr", 0.4799, 0.1109, 0.7574], ["O", 0.4386, 0.5868, 0.3701], ["Zr", 0.3977, 0.4274, 0.7987], ["O", 0.6457, 0.8338, 0.1001], ["O", 0.8864, 0.2975, 0.3367], ["O", 0.2725, 0.1097, 0.7983], ["O", 0.6518, 0.5642, 0.2378], ["Zr", 0.8165, 0.4427, 0.2079], ["O", 0.8949, 0.7255, 0.0904], ["O", 0.8969, 0.1903, 0.8673], ["Zr", 0.0459, 0.6327, 0.2683], ["Zr", 0.97, 0.1038, 0.0127], ["Zr", 0.6326, 0.6318, 0.4217], ["O", 0.5273, 0.3028, 0.6876], ["O", 0.9859, 0.0513, 0.608], ["O", 0.4935, 0.0821, 0.5712], ["La", 0.3188, 0.7877, 0.3719], ["Zr", 0.2637, 0.9415, 0.894], ["O", 0.4521, 0.2604, 0.9055], ["Zr", 0.8318, 0.1043, 0.7037], ["Zr", 0.1119, 0.7266, 0.621], ["La", 0.9106, 0.4231, 0.5352], ["O", 0.2186, 0.6822, 0.1942], ["O", 0.6184, 0.0995, 0.1064], ["Zr", 0.2981, 0.2452, 0.0223], ["O", 0.8772, 0.9186, 0.8283], ["La", 0.6465, 0.6381, 0.0011], ["Zr", 0.4858, 0.434, 0.2431], ["O", 0.078, 0.1119, 0.3646], ["Zr", 0.8125, 0.8437, 0.2135], ["La", 0.0045, 0.4536, 0.8527], ["Zr", 0.2894, 0.6339, 0.0204], ["Zr", 0.447, 0.7365, 0.6994], ["O", 0.1566, 0.3594, 0.4219], ["O", 0.0223, 0.2982, 0.6714], ["O", 0.9869, 0.8176, 0.3012], ["Zr", 0.7522, 0.1488, 0.2373], ["O", 0.2988, 0.6837, 0.5835], ["Zr", 0.499, 0.9549, 0.1155], ["O", 0.1515, 0.8183, 0.787], ["O", 0.1449, 0.6132, 0.4265], ["O", 0.6109, 0.1351, 0.3697], ["O", 0.8076, 0.0003, 0.3597], ["La", 0.6863, 0.2843, 0.947], ["O", 0.4716, 0.9315, 0.2962], ["O", 0.8734, 0.571, 0.3437], ["O", 0.5807, 0.472, 0.8665], ["O", 0.6554, 0.1051, 0.8153], ["O", 0.6263, 0.7058, 0.7736], ["O", 0.4753, 0.5407, 0.6318], ["O", 0.8558, 0.0066, 0.1256], ["O", 0.863, 0.2464, 0.1083], ["O", 0.427, 0.3552, 0.4212], ["O", 0.4274, 0.9136, 0.7792], ["O", 0.1154, 0.2052, 0.0877], ["O", 0.3535, 0.0566, 0.0322]]}, "structure_after_r2scan": {"lattice_angstrom": [[10.31, -0.136, 0.004], [-0.136, 10.734, -0.009], [0.004, -0.009, 10.856]], "sites_fractional": [["O", 0.3668, 0.6203, 0.8471], ["O", 0.0507, 0.5514, 0.6618], ["O", 0.2385, 0.3983, 0.9261], ["Zr", 0.9989, 0.9494, 0.4386], ["O", 0.5028, 0.8219, 0.5412], ["Zr", 0.0939, 0.2767, 0.2787], ["O", 0.3551, 0.8199, 0.0155], ["O", 0.2729, 0.3813, 0.6606], ["O", 0.0338, 0.4559, 0.199], ["Zr", 0.7941, 0.8078, 0.6956], ["O", 0.8133, 0.4769, 0.0164], ["O", 0.7333, 0.9627, 0.607], ["O", 0.766, 0.2213, 0.5683], ["Zr", 0.6641, 0.5202, 0.6906], ["O", 0.8063, 0.4123, 0.7431], ["Zr", 0.9844, 0.7846, 0.9263], ["O", 0.877, 0.6743, 0.8176], ["O", 0.0835, 0.9538, 0.9821], ["Zr", 0.3075, 0.4851, 0.513], ["Zr", 0.6155, 0.9622, 0.458], ["O", 0.7474, 0.6512, 0.5767], ["O", 0.1699, 0.8731, 0.4851], ["O", 0.4364, 0.5357, 0.0916], ["O", 0.6431, 0.329, 0.2206], ["O", 0.3197, 0.3214, 0.1951], ["Zr", 0.5789, 0.265, 0.5126], ["O", 0.6728, 0.4412, 0.5024], ["La", 0.1821, 0.1772, 0.5867], ["O", 0.1014, 0.6357, 0.9664], ["O", 0.6808, 0.7958, 0.3603], ["O", 0.9419, 0.802, 0.568], ["Zr", 0.4832, 0.1118, 0.7556], ["O", 0.4625, 0.5814, 0.3752], ["Zr", 0.3971, 0.4265, 0.8035], ["O", 0.63, 0.8321, 0.1054], ["O", 0.8958, 0.2859, 0.3237], ["O", 0.2725, 0.1053, 0.7877], ["O", 0.663, 0.5594, 0.2171], ["Zr", 0.8246, 0.4323, 0.1949], ["O", 0.8753, 0.739, 0.0777], ["O", 0.9078, 0.1994, 0.8693], ["Zr", 0.0535, 0.6315, 0.2765], ["Zr", 0.9638, 0.1039, 0.0117], ["Zr", 0.6751, 0.615, 0.4036], ["O", 0.5223, 0.3004, 0.6898], ["O", 0.997, 0.0416, 0.6], ["O", 0.4876, 0.0881, 0.5737], ["La", 0.3378, 0.7774, 0.3821], ["Zr", 0.2599, 0.9459, 0.8897], ["O", 0.4515, 0.2624, 0.9099], ["Zr", 0.8539, 0.1239, 0.6964], ["Zr", 0.1085, 0.7235, 0.6196], ["La", 0.9168, 0.4057, 0.5303], ["O", 0.2235, 0.6843, 0.2004], ["O", 0.6076, 0.1003, 0.1103], ["Zr", 0.296, 0.2493, 0.0292], ["O", 0.8779, 0.9237, 0.8248], ["La", 0.6577, 0.6402, 0.9986], ["Zr", 0.4822, 0.4364, 0.245], ["O", 0.094, 0.1092, 0.3666], ["Zr", 0.8005, 0.8486, 0.212], ["La", 0.0047, 0.4545, 0.8496], ["Zr", 0.2884, 0.6402, 0.0233], ["Zr", 0.4431, 0.742, 0.7056], ["O", 0.1566, 0.3561, 0.435], ["O", 0.0093, 0.2701, 0.6656], ["O", 0.9748, 0.807, 0.3009], ["Zr", 0.7462, 0.15, 0.2379], ["O", 0.2985, 0.6759, 0.5889], ["Zr", 0.4855, 0.9561, 0.118], ["O", 0.1521, 0.8134, 0.7837], ["O", 0.1481, 0.6055, 0.4294], ["O", 0.6099, 0.1374, 0.3762], ["O", 0.8069, 0.9983, 0.3549], ["La", 0.6899, 0.2887, 0.9348], ["O", 0.4642, 0.9381, 0.2963], ["O", 0.8643, 0.5606, 0.3472], ["O", 0.586, 0.4773, 0.8644], ["O", 0.6667, 0.1135, 0.8052], ["O", 0.6261, 0.7132, 0.7717], ["O", 0.472, 0.5377, 0.6432], ["O", 0.8499, 0.0104, 0.1285], ["O", 0.8462, 0.2477, 0.0986], ["O", 0.4259, 0.3538, 0.4264], ["O", 0.4322, 0.9158, 0.7881], ["O", 0.1103, 0.2015, 0.0925], ["O", 0.3424, 0.0613, 0.0288]]}, "run_times": ["r²SCAN and HSE06 on the channel's crystal in our DFT code (4 atoms): 11 s on 16 vCPUs (Intel Xeon).", "melt, quench and vibrations of the glass with PET-MAD, 6 runs (87 atoms): 1,608 to 2,473 s each on 4 vCPUs (AMD EPYC).", "r²SCAN relaxation of the glass in our DFT code, 6 runs (87 atoms): 138 to 310 s each on 16 vCPUs (AMD EPYC, Intel Xeon).", "levels of the glass in our DFT code, once with HSE06 and twice with dielectric-dependent PBE0, 6 runs (87 atoms): 218 to 367 s each on 16 vCPUs (AMD EPYC, Intel Xeon).", "melt and quench of the insulator on the channel with PET-MAD, 10 runs (293 atoms): 1,177 to 1,541 s each on 16 vCPUs (AMD EPYC).", "r²SCAN relaxation of the stack in our DFT code, 10 runs (383 atoms): 497 to 1,915 s each on 16 vCPUs (Intel Xeon)."]}